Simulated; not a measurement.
{"formula": "Pb5(PO4)3Cl", "space_group": "P6_3/m", "property": "surface energy and band edges", "of": {"face": "(0 0 0 1)", "terminations": ["Pb (out of Pb2Cl), with 3 O at 0.62 Å, Pb3P3O6 at 1.87 Å, 3 O at 3.11 Å and Pb2Cl at 3.70 Å beneath it as cut", "PbCl (out of Pb2Cl), with 3 O at 0.60 Å beneath it as cut"]}, "method": {"name": "r²SCAN on a slab", "program": "dft"}, "notes": ["The cut shares one plane's atoms unevenly between the two sides, and a face that ends in a whole plane can have very different values.", "The cut breaks 13.7 Pb–O (2.59 to 2.64 Å) and 3.4 Pb–Cl (3.12 Å) bonds per nm², for the two new faces together.", "The slab's two sides differ, so its energy and stress are their means, and any pair of numbers is in the order of the terminations.", "The slab is bare and stoichiometric. A learned potential (PET-OMat) chose its cut.", "The values leave out spin–orbit coupling.", "The remaining notes are on the crystal's structure and ground state.", "The gap in r²SCAN is typically 20 to 30% too narrow, by our tests.", "With spin–orbit coupling a gap in r²SCAN is usually too narrow, so it needn't be nearer the real one than the gap without."], "caution": "Some of these results are doubtful; see the notes after them.", "values": {"mean_surface_energy_J_per_m2": null, "ionisation_energy_eV": null, "electron_affinity_eV": null}, "structure": {"cell": {"a": 10.041, "c": 7.312}, "sites": [["Pb", "4f", "1/3", "2/3", 0.0053], ["Pb", "6h", 0.257, 0.0108, 0.25], ["P", "6h", 0.4108, 0.3778, 0.25], ["O", "6h", 0.1417, 0.6549, 0.25], ["O", "6h", 0.5279, 0.1186, 0.25], ["O", "12i", 0.0889, 0.3612, 0.5798], ["Cl", "2b", 0, 0, 0]], "relaxed_in": "r²SCAN", "starting_structure": "a measured one from the Crystallography Open Database", "slab": {"atoms": 126, "thickness_A": 21.9, "surface_cell": {"a": 10.04, "b": 10.04, "gamma": 120.0}}}, "ground_state": {"method": "r²SCAN", "program": "dft", "energy_above_hull_meV_per_atom": 0, "magnetic_order": "none"}, "notes_on_the_results": {"notes": ["As cut, the slab has an electric field inside, from a polar cut or from charge that passes between its sides, and it wasn't relaxed. Another termination of this face needn't have one. Such a field tilts a slab's levels, and makes its energy depend on its thickness. So its figures are unreliable, and none is given as a value.", "The remaining notes are on the crystal's structure and ground state.", "The ground state's band edges weren't searched for again with spin–orbit coupling, so its gap with that may be too wide."], "on_the_method": {"known_error": "None applies, since it gives no value."}}, "run_times": {"this_property": ["The learned potential PET-OMat, first guess at the structure, which DFT may not use (42 atoms): 14 s on 4 vCPUs (Intel Xeon).", "The learned potential PET-OMat, screening and relaxations of candidate slabs, 8 runs: from 11 s (at most 128 atoms) to 16 min (at most 200 atoms, 6 faces) on 16 vCPUs, summing to 44 min.", "r²SCAN single point, 17 runs: from 22 s (42 atoms, 324 k-points) to 4.6 min (168 atoms, 4 k-points, cell with vacuum) on 16 vCPUs, summing to 31 min.", "r²SCAN single point, 4 runs (42 atoms): from 40 s (16 k-points) to 1.9 min (32 k-points) on 4 vCPUs (Intel Xeon), summing to 4.2 min.", "r²SCAN relaxation in a fixed cell, 7 runs (cell with vacuum): from 87 s (126 atoms, 6 k-points, 9 steps) to 3.0 min (252 atoms, 2 k-points, 10 steps) on 16 vCPUs, summing to 16 min.", "r²SCAN single point with band energies, 3 runs (cell with vacuum): from 2.7 min (126 atoms, 6 k-points, bands at 14 k-points) to 8.8 min (252 atoms, 4 k-points, bands at 10 k-points) on 16 vCPUs (Intel Xeon), summing to 20 min.", "r²SCAN single point with band energies (42 atoms, 12 k-points, bands at 1 k-point): 16 s on 4 vCPUs (Intel Xeon).", "HSE06 single point with band energies (42 atoms, 12 k-points, bands at 2 k-points): 45 s on 16 vCPUs (AMD EPYC).", "HSE06 single point, 3 runs (cell with vacuum): from 93 s (84 atoms, 4 k-points) to 12 min (168 atoms, 2 k-points) on 16 vCPUs, summing to 23 min.", "Together these used 36 vCPU-hours.", "These runs were for 6 cuts of its faces together."]}}